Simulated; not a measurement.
{"title": "an adsorbed NbF₂ taking F from the terrace, and leaving as NbF₃, on Nb(110) with 9 F on the cell's terrace", "sort": "a metal adatom's uptake of a ligand, and its desorption", "process": "chemical etching, by neutral molecules or atoms in a vacuum, with no ions, light or solvent", "equation": "*NbF₂ + *F → NbF₃(g)", "notation": "A star marks an atom or group that is bound to the metal, and (g) one molecule in the gas. The adatom is written with every ligand that touches it, whether or not that also touches the terrace.", "surface": "Nb(110), with one Nb adatom as *NbF₂, and 9 further F on the terrace in each cell (7.3 per nm²). A learned potential relaxed 240 arrangements, and DFT 3 of the lowest that have just those ligands on the adatom, a further F near it and a whole terrace. The lowest that kept those ligands and the terrace in DFT began the search for paths. But the energies count from a form that r²SCAN+rVV10 puts about 0.08 eV lower. It came from a later check, which compared the minima that DFT had already met with any new ones that a learned potential proposed and DFT relaxed, with the further F at any distance. Another may be lower still.", "series": [{"series": "A metal's adatom takes a ligand from the terrace and desorbs (the element that it takes: F; the atoms of that element that it already has: 2; its other ligands, which are O atoms: 0; the atoms of that element on the cell's terrace: 9)", "what_changes": "the metal and its face", "here": "Nb on Nb(110)"}, {"series": "A metal's adatom takes a ligand from the terrace and desorbs (the metal and its face: Nb on Nb(110); the element that it takes: F; its other ligands, which are O atoms: 0; the atoms of that element on the cell's terrace: 9)", "what_changes": "the atoms of that element that it already has", "here": 2}, {"series": "A metal's adatom takes a ligand from the terrace and desorbs (the metal and its face: Nb on Nb(110); the element that it takes: F; the atoms of that element that it already has: 2; the atoms of that element on the cell's terrace: 9)", "what_changes": "its other ligands, which are O atoms", "here": 0}, {"series": "A metal's adatom takes a ligand from the terrace and desorbs (the metal and its face: Nb on Nb(110); the element that it takes: F; the atoms of that element that it already has: 2; its other ligands, which are O atoms: 0)", "what_changes": "the atoms of that element on the cell's terrace", "here": 9}], "method": {"slab": "The slab was cut from the bulk crystal, with 4 atomic layers. The lowest 2 are held at the bulk's places. For this record DFT relaxed all but the 32 held atoms of the slab's 76 (Nb₆₅F₁₁), in a periodic cell of 11.41 by 11.41 Å at 109° (1.23 nm²) that is 22.5 Å high.", "dft": "Plane-wave PAW DFT, with a cutoff of 570 eV (around which the plane waves fade out), a 3×3 mesh of k-points centred on Γ, Gaussian smearing of 0.2 eV and a dipole correction. Each gas is one molecule in a box, at the same cutoff. Structures were converged on r²SCAN+rVV10's own forces, to 0.03 eV/Å unless a doubt says otherwise, by our optimiser, in which a learned potential only chooses the next point. Each energy is then a single point with a search for lower electronic states, magnetic ones included. The values in rev-vdW-DF2 and RPBE are such single points on r²SCAN+rVV10's structures, and not those methods' own minima or saddles. RPBE has no dispersion term, so can put a state that dispersion binds, as it does a large adsorbed molecule, far too high.", "search": "Paths were searched with the potential PET-MAD (PET-MAD-S 1.6, learned from r²SCAN without spin), with D3(BJ) added. From 4 choices of reacting atoms it relaxed 385 poses with the bonds half made, tried to climb from 17 of them to saddles, and drove the bonds from 40 other starts, and found 54 paths, repeats included. The choices were of these sorts: with F pulled along the terrace; with F pulled off the terrace. 5 of the lowest paths were then tried in DFT. Each saddle has a negative curvature in DFT, and was followed down on both sides. A lower path, or another reaction altogether, may exist. Beside those counts, a second search from 50 new starts, with another learned potential, offered DFT two further paths. A further search with the first potential set a terrace's F down all around the group, and pulled it in from 8 places where it came to rest. That gave no path, or none that looked clearly better, for DFT to follow. The path from those searches leaves out a move of over 1 Å on the terrace. So a learned potential tried 357 hops, turns and uptakes, in search of a whole route, with any minima that the terrace's symmetry or an exchange of like atoms relates taken as one. DFT sized 3 routes, by a few steps of relaxation at new minima, and across the proposed modes of new saddles. The record gives the best that DFT then followed, with each saddle converged and followed down on both sides. Not every saddle's vibrations were calculated, and at those without, only a few directions were tested for a second negative curvature.", "zero_point_terms": "They are harmonic, from the vibrations of 9 atoms at and around the reacting bonds, with all the others held.", "warnings": "The optimiser's points go through the program's interface for dynamics, which can warn of a trajectory's energy whenever the search jumps to an unrelated structure. A real change of electronic state at a given structure shows against its single point, and is then listed as a doubt."}, "known_errors": ["This sort of step hasn't been checked against measurements. In a related check of 14 measured bonds of H, O, Cl and I atoms to metals, r²SCAN+rVV10 overbound by a mean 12% (28% in the four with a halogen), where RPBE erred by 5%.", "In 25 such steps whose site and path were searched again, from other seeds and harder, the barrier moved by a mean 0.09 eV (16%). It fell by 0.1 to 0.2 eV in four, and rose by 0.1 to 0.5 eV in six. ", "Energies are electronic ones, extrapolated to no smearing, with no zero-point, thermal or entropy terms and no spin–orbit coupling. They hold for this slab and coverage, and the slab's size wasn't varied for this case.", "The adatom stands for one that a step edge, an ion or earlier etching has supplied, and the cost of making it isn't included. Real metals often etch through a thicker reacted layer, or as dimers and trimers, which weren't calculated."], "doubts": ["The leaving molecule has an open shell, for which semilocal DFT without spin–orbit coupling is less sure. That bears only on the energies to the gas.", "Some of these results are doubtful; see the notes after them."], "reacting_bonds": {"mechanism_searched": "The adatom binds one more F, which may also stay bound to the terrace. The path ends at the adsorbed NbF₃, if that has a minimum, and the desorption is then given only as an energy.", "bonds_to_form": ["Nb65–F68"], "bonds_free_to_break_or_stay": ["Nb49–F68", "Nb52–F68", "Nb64–F68"]}, "outcome": "Two saddles were found on the path. The step's largest rise is from the surface before the step to the products apart. At the path's end the new ligand is on 2 terrace atoms.", "values": [{"quantity": "barrier", "definition": "The energy of saddle 2 less that of the surface before the step. It's the path's largest rise from a minimum to a later saddle.", "eV": {"r²SCAN+rVV10": 0.74, "rev-vdW-DF2": 0.67, "RPBE": 0.66}, "agreement": "The slab's 2 methods with dispersion span 0.07 eV, or 9% of r²SCAN+rVV10's value.", "zero_point_term_to_add_eV": {"r²SCAN+rVV10": -0.01}}, {"quantity": "reverse barrier", "definition": "The energy of saddle 2 less that of the path's end. It's the largest such rise on the way back from the path's end, from a minimum that has the new bond, and before any clearly lower one that lacks it.", "eV": {"r²SCAN+rVV10": 0.07, "rev-vdW-DF2": 0.06, "RPBE": 0.04}, "agreement": "The slab's 2 methods with dispersion span 0.01 eV.", "zero_point_term_to_add_eV": {"r²SCAN+rVV10": -0.01}}, {"quantity": "largest rise", "definition": "Each method's own largest rise from one state to a later one, between the reactants and the products, among the states that it calculated. In r²SCAN+rVV10 it's from the surface before the step to the products apart.", "eV": {"r²SCAN+rVV10": 3.89, "rev-vdW-DF2": 3.57, "RPBE": 2.18}, "agreement": "The slab's 2 methods with dispersion span 0.32 eV, or 8% of r²SCAN+rVV10's value.", "zero_point_term_to_add_eV": {"r²SCAN+rVV10": -0.05}}, {"quantity": "reaction energy", "definition": "The energy of the products apart less that of the surface before the step. It's negative where the step releases energy. The surface after is the lowest of 4 relaxed forms.", "eV": {"r²SCAN+rVV10": 3.89, "rev-vdW-DF2": 3.57, "RPBE": 2.18}, "agreement": "The slab's 2 methods with dispersion agree on the sign, and span 0.32 eV, or 8% of r²SCAN+rVV10's value. RPBE, without dispersion, has the same sign as r²SCAN+rVV10.", "zero_point_term_to_add_eV": {"r²SCAN+rVV10": -0.05}}, {"quantity": "reaction energy before anything leaves", "definition": "The energy of the path's end less that of the surface before the step. The path's end may not be the adsorbed product's lowest form.", "eV": {"r²SCAN+rVV10": 0.67, "rev-vdW-DF2": 0.61, "RPBE": 0.62}, "agreement": "The slab's 2 methods with dispersion agree on the sign, and span 0.06 eV, or 9% of r²SCAN+rVV10's value. RPBE, without dispersion, has the same sign as r²SCAN+rVV10.", "zero_point_term_to_add_eV": {"r²SCAN+rVV10": -0.01}}, {"quantity": "desorption energy of what leaves", "definition": "The energy of the products apart less that of the path's end. It includes the surface's relaxation afterwards, and no barrier to it was searched for. The path's end may not be the adsorbed product's lowest form.", "eV": {"r²SCAN+rVV10": 3.23, "rev-vdW-DF2": 2.97, "RPBE": 1.56}, "agreement": "The slab's 2 methods with dispersion agree on the sign, and span 0.26 eV, or 8% of r²SCAN+rVV10's value. RPBE, without dispersion, has the same sign as r²SCAN+rVV10.", "zero_point_term_to_add_eV": {"r²SCAN+rVV10": -0.04}}, {"quantity": "reaction energy to the lowest adsorbed product found", "definition": "The energy of the lowest adsorbed product of a separate search, to which no path is given, less that of the surface before the step. In it the adatom is on 2 terrace atoms, and has F at 1.88 Å (clear of the terrace), F at 2.10 Å (on 2 terrace atoms) and F at 2.11 Å (on 2 terrace atoms).", "eV": {"r²SCAN+rVV10": 0.49, "rev-vdW-DF2": 0.47, "RPBE": 0.34}, "agreement": "The slab's 2 methods with dispersion agree on the sign, and span 0.02 eV, or 4% of r²SCAN+rVV10's value. RPBE, without dispersion, has the same sign as r²SCAN+rVV10."}, {"quantity": "desorption energy from the lowest adsorbed product found", "definition": "The energy of the products apart less that of this adsorbed product. No barrier to it was searched for.", "eV": {"r²SCAN+rVV10": 3.4, "rev-vdW-DF2": 3.11, "RPBE": 1.83}, "agreement": "The slab's 2 methods with dispersion agree on the sign, and span 0.29 eV, or 9% of r²SCAN+rVV10's value. RPBE, without dispersion, has the same sign as r²SCAN+rVV10."}], "rate_constants": {"about": "log₁₀ of rates in s⁻¹ over one saddle at one site, by harmonic transition-state theory. Each takes its method's energies, and r²SCAN+rVV10's quantum vibrations of the atoms that the zero-point terms cover, with those under 50 cm⁻¹ raised to that. The spread is that of the methods with dispersion. It isn't the whole error, since tunnelling, other paths, anharmonic motion and the other atoms' entropy are left out. None is given where a barrier is too low for the theory, or from a molecule that the method binds by under 3kT. They haven't been checked against measurements, and aren't rates of growth or etching.", "tables": [{"of": "From the surface before the step over saddle 2. The products lie above this saddle, so the whole step can be far slower.", "rates": [{"celsius": 25, "log10_per_second": {"r²SCAN+rVV10": 0.3, "rev-vdW-DF2": 1.5, "RPBE": 1.7}, "spread_in_decades": 1.2}, {"celsius": 250, "log10_per_second": {"r²SCAN+rVV10": 5.7, "rev-vdW-DF2": 6.4, "RPBE": 6.5}, "spread_in_decades": 0.7}, {"celsius": 600, "log10_per_second": {"r²SCAN+rVV10": 8.6, "rev-vdW-DF2": 9.0, "RPBE": 9.0}, "spread_in_decades": 0.4}]}, {"of": "Backwards from the path's end over saddle 2.", "rates": [{"celsius": 25, "log10_per_second": {"r²SCAN+rVV10": 11.2, "rev-vdW-DF2": 11.4, "RPBE": 11.7}, "spread_in_decades": 0.2}, {"celsius": 250, "log10_per_second": {"r²SCAN+rVV10": 11.7, "rev-vdW-DF2": 11.8, "RPBE": 12.0}, "spread_in_decades": 0.1}, {"celsius": 600, "log10_per_second": {"r²SCAN+rVV10": 12.0, "rev-vdW-DF2": 12.1, "RPBE": 12.2}, "spread_in_decades": 0.1}]}]}, "notes": ["In the surface after the step the other adsorbed F atoms are in the lowest arrangement that was relaxed for this record, so the energies to the gas include their rearranging."], "states": {"about": "All of these are r²SCAN+rVV10's, unless a key names another method. An atom's number is its place in the cell, and a bonded neighbour is any atom within about 1.3 times the sum of the covalent radii, which at a saddle can be a mere contact. Energies count from the surface before the step, with any arriving gas far away. An imaginary wavenumber is from DFT's curvature along a direction that the optimiser's model gave, so its size is a lower limit. Atoms' moments are Hirshfeld's. Where a molecule has no bound empty level, its LUMO is a state of its box. A d band's centre is taken from 10 eV below the Fermi level to 5 eV above. The dipole is the whole cell's, and is positive where its positive end is on top.", "in_order": [{"state": "the surface before the step", "is": "a minimum", "energy_eV": 0.0, "lengths_Å": {"Nb65–F68": 4.91, "Nb49–F68": 4.03, "Nb52–F68": 2.25, "Nb64–F68": 2.19}, "bonded_neighbours_Å": {"Nb49": "11 Nb at 2.53 to 3.38", "Nb52": "F73 2.19, F68 2.25, 10 Nb at 2.77 to 3.41", "Nb64": "F68 2.19, F74 2.23, 10 Nb at 2.78 to 3.29", "Nb65": "F67 2.01, F66 2.03, Nb49 2.53, Nb54 2.79, Nb53 2.92, Nb50 2.97", "F68": "Nb64 2.19, Nb63 2.23, Nb52 2.25"}, "bader_charges_e": {"Nb49": -0.12, "Nb52": 0.4, "Nb64": 0.43, "Nb65": 0.78, "F68": -0.77}, "work_function_eV": 4.41, "d_band_centres_from_the_fermi_level_eV": {"Nb49": 0.77, "Nb52": 0.7, "Nb64": 0.68, "Nb65": 0.5}, "dipole_e_Å": 0.21}, {"state": "the path's start", "is": "a minimum", "energy_eV": 0.0, "lengths_Å": {"Nb65–F68": 4.91, "Nb49–F68": 4.03, "Nb52–F68": 2.25, "Nb64–F68": 2.19}}, {"state": "saddle 1", "is": "a saddle", "energy_eV": 0.65, "lengths_Å": {"Nb65–F68": 3.56, "Nb49–F68": 2.74, "Nb52–F68": 2.18, "Nb64–F68": 2.14}, "angles_deg": {"Nb49–F68–Nb65": 45, "Nb52–F68–Nb65": 97, "Nb64–F68–Nb65": 127}, "imaginary_wavenumber_per_cm": 112, "bonded_neighbours_Å": {"Nb49": "11 Nb at 2.55 to 3.38", "Nb52": "F68 2.18, F73 2.20, 10 Nb at 2.72 to 3.50", "Nb64": "F68 2.14, F74 2.26, 10 Nb at 2.76 to 3.34", "Nb65": "F67 2.01, F66 2.04, Nb49 2.55, Nb54 2.70, Nb50 2.93, Nb53 2.94", "F68": "Nb64 2.14, Nb52 2.18"}, "bader_charges_e": {"Nb49": 0.06, "Nb52": 0.43, "Nb64": 0.47, "Nb65": 0.8, "F68": -0.78}, "work_function_eV": 4.44, "dipole_e_Å": 0.19, "other_bonds_since_the_reactants": "Nb63–F68 parted"}, {"state": "intermediate 1", "is": "a minimum", "energy_eV": 0.59, "lengths_Å": {"Nb65–F68": 3.37, "Nb49–F68": 2.29, "Nb52–F68": 2.21, "Nb64–F68": 2.23}, "other_bonds_since_the_reactants": "Nb63–F68 parted"}, {"state": "saddle 2", "is": "a saddle", "energy_eV": 0.74, "lengths_Å": {"Nb65–F68": 2.76, "Nb49–F68": 2.21, "Nb52–F68": 2.13, "Nb64–F68": 2.98}, "angles_deg": {"Nb49–F68–Nb65": 61, "Nb52–F68–Nb65": 129, "Nb64–F68–Nb65": 131}, "imaginary_wavenumber_per_cm": 78, "bonded_neighbours_Å": {"Nb49": "F68 2.21, 11 Nb at 2.56 to 3.40", "Nb52": "F68 2.13, F73 2.20, 10 Nb at 2.74 to 3.57", "Nb64": "F74 2.22, 10 Nb at 2.74 to 3.32", "Nb65": "F67 2.00, F66 2.05, Nb49 2.56, Nb54 2.71, Nb50 2.96, Nb53 2.96", "F68": "Nb52 2.13, Nb49 2.21"}, "bader_charges_e": {"Nb49": 0.22, "Nb52": 0.44, "Nb64": 0.21, "Nb65": 0.88, "F68": -0.78}, "work_function_eV": 4.39, "dipole_e_Å": 0.23, "other_bonds_since_the_reactants": "Nb63–F68 parted"}, {"state": "the path's end", "is": "a minimum", "energy_eV": 0.67, "lengths_Å": {"Nb65–F68": 2.25, "Nb49–F68": 2.26, "Nb52–F68": 2.24, "Nb64–F68": 3.41}, "bonded_neighbours_Å": {"Nb49": "F68 2.26, 11 Nb at 2.53 to 3.39", "Nb52": "F73 2.21, F68 2.24, 10 Nb at 2.77 to 3.55", "Nb64": "F74 2.22, 10 Nb at 2.72 to 3.31", "Nb65": "F67 1.98, F66 2.07, F68 2.25, Nb49 2.53, Nb54 2.84, Nb53 2.98, Nb50 3.01", "F68": "Nb52 2.24, Nb65 2.25, Nb49 2.26"}, "bader_charges_e": {"Nb49": 0.14, "Nb52": 0.38, "Nb64": 0.18, "Nb65": 1.02, "F68": -0.78}, "work_function_eV": 4.35, "dipole_e_Å": 0.25, "other_bonds_since_the_reactants": "Nb63–F68 parted"}, {"state": "the surface after the step", "is": "a minimum", "bonded_neighbours_Å": {"Nb49": "F72 2.21, 10 Nb at 2.71 to 3.35", "Nb52": "F74 2.21, 10 Nb at 2.71 to 3.35", "Nb64": "F72 2.24, F74 2.26, 10 Nb at 2.71 to 3.35"}, "bader_charges_e": {"Nb49": 0.2, "Nb52": 0.2, "Nb64": 0.36}, "work_function_eV": 4.49, "dipole_e_Å": 0.15}, {"state": "the leaving gas", "is": "a molecule of NbF₃", "lengths_Å": {"Nb65–F68": 1.88}, "bonded_neighbours_Å": {"Nb65": "F66 1.86, F68 1.88, F67 1.88", "F68": "Nb65 1.88"}, "bader_charges_e": {"Nb65": 2.01, "F68": -0.67}, "moments_muB": {"molecule": 2.0, "Nb65": 1.86}, "homo_lumo_gap_eV": {"r²SCAN+rVV10": 1.34}}]}, "structures": {"about": "Positions in Å of the reacting groups and the atoms that hold them, with the vacuum along +z. The minima and saddles are r²SCAN+rVV10's. The slab is periodic in its plane, so two bonded atoms may be printed a cell apart.", "the path's start": "Nb49 3.77 5.27 12.71; Nb50 2.89 8.06 13.21; Nb52 4.66 2.63 12.96; Nb53 6.71 5.35 13.07; Nb54 5.76 8.00 12.96; Nb63 2.95 -0.10 12.96; Nb64 1.84 2.65 12.95; Nb65 4.62 6.31 14.86; F66 6.32 5.24 15.19; F67 3.10 7.55 15.31; F68 3.20 1.64 14.35", "saddle 1": "Nb49 3.77 5.33 12.79; Nb50 2.87 8.08 13.22; Nb52 4.67 2.57 12.88; Nb53 6.74 5.39 13.08; Nb54 5.77 8.05 12.97; Nb63 2.90 -0.09 12.87; Nb64 1.91 2.58 13.00; Nb65 4.68 6.48 14.88; F66 6.26 5.22 15.17; F67 3.13 7.67 15.34; F68 3.32 3.21 14.48", "saddle 2": "Nb49 3.75 5.30 12.86; Nb50 2.87 8.08 13.23; Nb52 4.63 2.55 12.90; Nb53 6.75 5.41 13.08; Nb54 5.77 8.04 12.97; Nb63 2.90 -0.07 12.92; Nb64 1.86 2.58 12.93; Nb65 4.70 6.49 14.92; F66 6.28 5.20 15.14; F67 3.18 7.70 15.38; F68 4.06 3.84 14.50", "the path's end": "Nb49 3.75 5.29 12.80; Nb50 2.88 8.07 13.23; Nb52 4.62 2.61 12.95; Nb53 6.78 5.43 13.08; Nb54 5.76 8.02 12.96; Nb63 2.91 -0.05 12.93; Nb64 1.85 2.58 12.90; Nb65 4.63 6.31 14.93; F66 6.44 5.36 15.16; F67 3.24 7.66 15.39; F68 4.38 4.10 14.61"}, "notes_on_the_results": {"doubts": ["The single point of the lowest adsorbed product has a force of 0.11 eV/Å, where the run that made its structure had 0.01. That run had no spin, and the single point has moments."]}, "run_times": ["search for an adatom's site with the learned potential PET-MAD and D3(BJ), 2 runs (76 atoms): 503 to 620 s each on 16 vCPUs (AMD EPYC).", "r²SCAN+rVV10 relaxation, with the learned potential PET-MAD choosing the steps, 14 runs (72 to 76 atoms): 165 to 806 s each on 16 vCPUs (AMD EPYC, AMD EPYC 9755, Intel Xeon).", "r²SCAN+rVV10 single point, with a search for lower electronic states, 20 runs (72 to 76 atoms): 765 to 2,198 s each on 16 vCPUs (AMD EPYC, AMD EPYC 9755, Intel Xeon, Intel Xeon 6975P-C).", "r²SCAN+rVV10 relaxations of a molecule in the DFT code, from several shapes and spins (4 atoms): 1,035 s on 8 vCPUs (AMD EPYC).", "starts for a second search with the learned potential PET-MAD and D3(BJ), 2 runs (76 atoms): 188 to 289 s each on 8 vCPUs (AMD EPYC, Intel Xeon).", "searches for saddles and their ends with a learned potential, and not DFT, 9 runs (76 atoms): 25 to 109 s each on one shared H100.", "single points on a second search's paths with the learned potential PET-MAD and D3(BJ), 2 runs (76 atoms): 50 to 62 s each on 4 vCPUs (AMD EPYC, Intel Xeon).", "search for the step's paths with the learned potential PET-MAD and D3(BJ), 2 runs (76 atoms): 908 to 1,134 s each on 16 vCPUs (AMD EPYC).", "r²SCAN+rVV10 search for saddles and their ends in the DFT code, with the learned potential PET-MAD choosing the steps, 2 runs (76 atoms): 3,630 to 3,716 s each on 16 vCPUs (AMD EPYC, Intel Xeon 6975P-C).", "relaxations with the learned potential PET-MAD and D3(BJ) (72 atoms): 464 s on 8 vCPUs (AMD EPYC).", "r²SCAN+rVV10 relaxation of a molecule in the DFT code, with the learned potential PET-MAD choosing the steps, 3 runs (4 atoms): 104 to 421 s each on 8 vCPUs (AMD EPYC, Intel Xeon).", "r²SCAN+rVV10 single point of a molecule in the DFT code, with a search for lower electronic states, 3 runs (4 atoms): 83 to 114 s each on 8 vCPUs (AMD EPYC).", "rev-vdW-DF2 single point of a molecule in the DFT code, with a search for lower electronic states (4 atoms): 74 s on 8 vCPUs (AMD EPYC).", "RPBE single point of a molecule in the DFT code, with a search for lower electronic states (4 atoms): 40 s on 8 vCPUs (AMD EPYC).", "rev-vdW-DF2 single point, with a search for lower electronic states (76 atoms): 497 s on 16 vCPUs (Intel Xeon 6975P-C).", "RPBE single point, with a search for lower electronic states (76 atoms): 774 s on 16 vCPUs (AMD EPYC 9755).", "rev-vdW-DF2 single points on 3 structures in the DFT code, with a search for lower electronic states (76 atoms): 3,179 s on 16 vCPUs (Intel Xeon Platinum 8259CL).", "RPBE single points on 3 structures in the DFT code, with a search for lower electronic states (76 atoms): 1,503 s on 16 vCPUs (Intel Xeon 6975P-C).", "r²SCAN+rVV10 force constants by finite differences in the DFT code, 7 runs (72 to 76 atoms): 1,393 to 4,188 s each on 16 vCPUs (AMD EPYC, AMD EPYC 9755, Intel Xeon 6975P-C).", "r²SCAN+rVV10 force constants by finite differences in the DFT code (4 atoms): 395 s on 8 vCPUs (AMD EPYC).", "search for paths from an adatom's other sides with the learned potential PET-MAD and D3(BJ) (76 atoms): 739 s on 16 vCPUs (AMD EPYC).", "rev-vdW-DF2 single point, with a search for lower electronic states (76 atoms): 151 s on 32 vCPUs (AMD EPYC).", "RPBE single point, with a search for lower electronic states (76 atoms): 170 s on 32 vCPUs (AMD EPYC).", "relaxations with a learned potential, and not DFT (76 atoms): 1 s on one shared H100.", "r²SCAN+rVV10 rough relaxation of a proposed saddle across its mode in the DFT code, with the learned potential PET-MAD choosing the steps, 9 runs (76 atoms): 140 to 381 s each on 16 vCPUs (AMD EPYC 9755, Intel Xeon 6975P-C).", "r²SCAN+rVV10 rough relaxation of a proposed minimum in the DFT code, with the learned potential PET-MAD choosing the steps, 6 runs (76 atoms): 177 to 282 s each on 16 vCPUs (AMD EPYC 9755).", "rev-vdW-DF2 single points on 4 structures in the DFT code, with a search for lower electronic states (76 atoms): 2,491 s on 16 vCPUs (AMD EPYC 9755).", "RPBE single points on 4 structures in the DFT code, with a search for lower electronic states (76 atoms): 2,101 s on 16 vCPUs (Intel Xeon 6975P-C)."]}